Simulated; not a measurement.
{"material": "amorphous Ta₅₉Nb₄₁ oxide", "family": "optical oxide films and glasses", "design": {"base": "Ta", "second": "Nb", "second_percent": 41, "third": null, "third_percent": 0, "fourth": null, "fourth_percent": 0}, "nominal_atomic_percent": {"Nb": 11.71, "O": 71.43, "Ta": 16.86}, "method": "One cell of this glass, which learned potentials quenched from the melt and DFT then relaxed. One cell's values scatter about the glass's. Springs kept the hot anions from pairing. So fast a quench leaves more disorder than a real glass has, and the composition may really crystallise or unmix. VASP then calculated the cells in r²SCAN+rVV10 at one k-point, without spin. A learned potential proposes how the ions follow a strain or a field, and directions in which it slides are pinned. That can leave one cell's modulus a fifth too high. The moduli are Voigt's averages, an upper bound. Neighbours are counted within 1.32 times the cation's usual distance to its three nearest anions, and their means are over the cations. The mean bond length averages each kind of bond's median. The formation energy is from the elements' crystals and molecules, with no correction. The electrons' responses are plain r²SCAN's. The spectrum is of independent electrons on a finer mesh, with the empty bands raised by HSE06's shift. Tauc's line is fitted where α is 30,000 to 200,000 per cm, and no gap is given where it ends well below the cells' lowest transitions. The index is at 633 nm, from ε∞ in a finite field, with that spectrum's dispersion.", "check_against_measurements": {"summary": "Against measurements on dense films and bulk glasses of oxides and oxynitrides, this method's mean error, and its root-mean-square error in a change, were: density 1% low and 5% (45 cases); Young's modulus 18% low and 21% (29 cases); index 1% high and 3% (34 cases); dielectric constant κ 3% low and 37% (76 cases); Tauc gap 13% low and 23% (31 cases, and 1 with no value). Over amorphous materials of all sorts, they were 1% high and 2% for 50 bond lengths, and 1% high and 13% for 53 coordination numbers. No formation energy or thermal conductivity was compared.", "properties": {"density": {"bar": "met", "least_change_taken_as_resolved": "12%"}, "Young's modulus": {"bar": "missed, with an error in a change of 21% (23% among films), against a bar of 11% and 64% for predicting no change", "least_change_taken_as_resolved": "26%"}, "refractive index": {"bar": "missed, with an error in a change of 4.1% among films, against a bar of 3.5% and 19% for predicting no change", "least_change_taken_as_resolved": "7%"}, "dielectric constant κ": {"bar": "missed, with an error in a change of 37% (45% among films), against a bar of 15% and 90% for predicting no change", "least_change_taken_as_resolved": "57%"}, "Tauc gap": {"bar": "missed, with an error in a change of 23%, against a bar of 9% and 39% for predicting no change", "least_change_taken_as_resolved": "26%"}, "mean bond length": {"bar": "missed, with an error in a change of 2.7% among films, against a bar of 2% and 22% for predicting no change", "least_change_taken_as_resolved": "4%"}, "mean coordination number": {"bar": "missed, with an error in a change of 13% (15% among films), against a bar of 10% and 69% for predicting no change", "least_change_taken_as_resolved": "17%"}}}, "atoms_in_the_cell": {"Nb": 11, "O": 70, "Ta": 17}, "density_g_per_cm3": 6.322, "youngs_modulus_gpa": 74.913, "mean_coordination": 5.571, "mean_bond_length_angstrom": 1.967, "formation_energy_ev_per_atom": -2.949, "static_dielectric_constant": 23.049, "refractive_index": 2.172, "tauc_gap_ev": 4.311, "bulk_modulus_gpa": 46.88, "shear_modulus_gpa": 30.362, "electronic_dielectric_constant": 4.491, "hse06_gap_between_levels_at_gamma_ev": 4.254, "failures": [], "structure_from_the_learned_potential": {"cubic_cell_side_angstrom": 11.216, "positions_angstrom": {"Nb": [[1.488, 10.052, 5.123], [8.17, 10.136, 8.835], [1.81, 9.475, 8.818], [4.643, 9.723, 10.487], [1.112, 4.604, 8.184], [9.039, 3.465, 10.942], [6.777, 7.249, 1.226], [4.1, 5.053, 2.821], [9.654, 5.617, 3.249], [6.957, 5.197, 5.365], [7.32, 6.506, 8.994]], "O": [[6.124, 4.744, 3.843], [9.791, 10.988, 7.891], [1.764, 9.235, 6.922], [7.473, 4.132, 0.707], [11.142, 5.622, 4.819], [4.548, 3.686, 1.525], [5.567, 8.27, 0.141], [2.647, 5.696, 1.661], [4.717, 0.287, 9.756], [8.023, 3.715, 5.8], [8.364, 6.285, 2.148], [2.804, 11.085, 4.411], [7.308, 1.76, 3.439], [0.008, 1.127, 10.653], [8.101, 7.159, 11.001], [7.632, 9.28, 6.95], [1.265, 11.212, 8.716], [9.18, 9.999, 4.89], [10.061, 7.796, 6.479], [5.257, 4.924, 6.415], [11.047, 1.895, 2.273], [6.632, 8.346, 2.706], [4.426, 8.721, 5.869], [7.677, 0.804, 5.924], [4.333, 2.518, 7.793], [1.838, 3.416, 0.784], [1.339, 8.118, 4.688], [2.226, 0.567, 1.523], [4.898, 0.989, 3.11], [7.799, 5.546, 7.4], [5.642, 2.697, 10.245], [3.49, 4.069, 4.269], [9.855, 1.528, 4.431], [0.287, 11.215, 5.874], [7.438, 0.567, 9.104], [8.819, 7.811, 8.885], [10.174, 8.745, 1.155], [3.939, 9.17, 8.5], [6.365, 9.495, 9.279], [1.64, 5.064, 9.914], [10.527, 4.658, 7.82], [4.666, 10.615, 0.946], [9.427, 2.451, 9.355], [10.698, 3.962, 0.258], [7.076, 2.783, 8.012], [0.934, 2.642, 8.512], [9.153, 9.891, 10.358], [8.748, 1.948, 0.793], [0.255, 8.653, 9.405], [4.396, 6.717, 3.764], [11.085, 6.597, 10.983], [5.502, 11.146, 7.254], [5.019, 2.092, 5.414], [3.877, 9.205, 3.031], [0.464, 10.138, 3.366], [1.409, 6.379, 7.351], [9.929, 2.128, 7.063], [2.756, 9.405, 10.559], [2.342, 4.027, 6.794], [5.922, 5.607, 10.068], [0.023, 5.689, 2.182], [6.7, 7.476, 5.255], [9.044, 11.106, 2.416], [5.559, 5.893, 1.47], [6.058, 7.373, 7.998], [6.069, 10.214, 4.498], [8.628, 6.142, 4.914], [8.425, 4.697, 9.519], [9.248, 3.825, 3.013], [9.59, 7.948, 3.737]], "Ta": [[4.05, 3.562, 6.17], [8.521, 8.218, 5.455], [1.06, 5.256, 0.647], [5.676, 1.477, 8.641], [5.744, 4.182, 0.111], [3.69, 11.026, 2.503], [9.039, 1.857, 2.707], [9.945, 8.028, 10.552], [8.653, 3.686, 7.705], [5.476, 9.232, 7.361], [5.196, 8.391, 4.125], [10.952, 1.272, 8.734], [0.97, 1.8, 0.904], [10.021, 9.586, 2.827], [6.207, 0.855, 4.678], [9.546, 0.537, 5.933], [0.455, 6.987, 5.869]]}}, "structure_relaxed_by_dft": {"cubic_cell_side_angstrom": 11.108, "positions_angstrom": {"Nb": [[1.73, 9.779, 4.971], [8.036, 10.068, 8.817], [1.829, 9.302, 8.679], [4.588, 9.68, 10.451], [1.12, 4.59, 8.202], [8.969, 3.387, 10.858], [6.704, 7.164, 1.291], [4.075, 4.933, 2.817], [9.61, 5.592, 3.268], [6.855, 4.806, 5.35], [7.244, 6.37, 8.9]], "O": [[5.999, 4.59, 3.761], [9.722, 10.883, 7.885], [1.525, 8.925, 6.847], [7.359, 3.993, 0.71], [10.733, 5.579, 4.985], [4.443, 3.614, 1.476], [5.543, 8.232, 0.22], [2.61, 5.627, 1.715], [4.592, 0.291, 9.62], [8.236, 3.593, 5.659], [8.282, 6.252, 2.163], [2.777, 0.082, 4.417], [7.365, 1.69, 3.249], [0.095, 0.957, 10.584], [7.974, 7.04, 10.905], [7.698, 9.306, 6.994], [1.374, 11.079, 8.468], [8.991, 9.867, 4.655], [9.844, 7.846, 6.477], [5.143, 4.993, 6.389], [0.036, 1.996, 2.296], [6.504, 8.214, 2.838], [3.991, 8.934, 5.703], [7.656, 0.674, 5.722], [4.146, 2.339, 7.551], [1.944, 3.362, 0.626], [1.417, 7.832, 4.604], [2.388, 0.597, 1.561], [4.74, 1.533, 3.166], [7.674, 5.334, 7.296], [5.492, 2.72, 9.997], [3.376, 3.912, 4.235], [9.864, 1.511, 4.455], [0.244, 10.726, 5.645], [7.297, 0.587, 9.131], [8.76, 7.608, 8.789], [10.035, 8.487, 1.197], [3.861, 8.993, 8.346], [6.226, 9.38, 9.139], [1.804, 5.133, 9.86], [10.403, 4.587, 7.886], [4.778, 10.59, 1.039], [9.373, 2.368, 9.272], [10.666, 3.874, 0.248], [7.023, 2.662, 7.817], [1.003, 2.653, 8.566], [9.028, 9.733, 10.326], [8.765, 1.867, 0.776], [0.266, 8.591, 9.413], [4.32, 6.628, 3.776], [10.955, 6.427, 10.853], [5.48, 11.007, 7.083], [5.526, 2.538, 5.44], [3.468, 9.162, 3.019], [0.672, 9.838, 3.234], [1.262, 6.37, 7.38], [9.989, 2.03, 6.989], [2.748, 9.322, 10.493], [2.317, 4.127, 6.786], [5.793, 5.585, 9.964], [0.013, 5.616, 2.206], [6.307, 8.226, 5.456], [9.279, 10.998, 2.331], [5.467, 5.808, 1.458], [6.038, 7.28, 7.865], [5.512, 10.426, 3.961], [7.977, 6.288, 4.86], [8.265, 4.563, 9.438], [9.184, 3.793, 2.985], [9.631, 7.74, 3.835]], "Ta": [[3.983, 3.593, 6.086], [8.322, 8.204, 5.399], [1.095, 5.165, 0.619], [5.573, 1.451, 8.46], [5.645, 4.128, 0.074], [3.873, 11.1, 2.638], [9.188, 1.825, 2.687], [9.834, 7.886, 10.455], [8.661, 3.56, 7.629], [5.413, 9.087, 7.157], [4.877, 8.401, 4.022], [10.959, 1.2, 8.69], [1.11, 1.741, 0.875], [10.057, 9.388, 2.839], [6.182, 1.042, 4.504], [9.538, 0.412, 5.895], [0.348, 7.018, 5.898]]}}, "run_times": ["melt and quench on the learned potential PET-MAD-S 1.6, 6 runs (98 atoms): 3,886 to 10,199 s each on 4 vCPUs (AMD EPYC, Intel Xeon).", "r²SCAN+rVV10 relaxation in VASP, 6 runs (98 atoms): 433 to 1,427 s each on 16 vCPUs (AMD EPYC, Intel Xeon).", "r²SCAN response to a field in VASP, 4 runs (98 atoms): 1,511 to 2,374 s each on 16 vCPUs (AMD EPYC, Intel Xeon).", "r²SCAN+rVV10 force constants in VASP, 4 runs (98 atoms): 533 to 854 s each on 16 vCPUs (AMD EPYC, Intel Xeon).", "r²SCAN+rVV10 elastic constants in VASP, 6 runs (98 atoms): 899 to 1,045 s each on 16 vCPUs (AMD EPYC, Intel Xeon).", "HSE06 levels in VASP, 4 runs (98 atoms): 208 to 426 s each on 16 vCPUs (AMD EPYC, Intel Xeon).", "r²SCAN optical spectrum in VASP, 4 runs (98 atoms): 503 to 952 s each on 16 vCPUs (AMD EPYC, Intel Xeon).", "r²SCAN response to a field in VASP (again, by damped steps, as the Born charges had missed their sum rule), 2 runs (98 atoms): 3,010 to 3,708 s each on 16 vCPUs (Intel Xeon)."]}